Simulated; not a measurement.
{"formula": "Ni2TiGa", "space_group": "Fm-3m", "property": "relaxed structure and ground state", "method": {"name": "OFR2", "program": "VASP 6.6.1", "in_general": "The crystal is relaxed with density functional theory in VASP, a plane-wave PAW code, using OFR2, a meta-GGA functional that takes the density's Laplacian in place of the orbitals' kinetic energy, with spin. DFT starts from a learned potential's guess (PET-MAD or PET-OMat) where that lies near the starting structure, and from the starting structure too where the guess goes far. A few collinear magnetic orders are tried wherever a moment survives, and the relaxation keeps the starting symmetry unless such an order lowers it. All this is at 0 K, for perfectly ordered crystals, without zero-point energy, spin–orbit coupling, a Hubbard U or long-range dispersion forces. VASP gives the energies, forces and stresses, and our own optimiser moves the atoms and the cell, with the stress corrected for the finite cutoff. In our tests 14 of 17 magnets with up to four atoms gave a result, for 4 to 38 core-hours each, and most larger ones hadn't after three hours on 16 CPUs. Its stress missed its energy's slope by enough to move the volumes of elemental H, Mn and Fe by 4 to 5%, and its forces on Zr were noisy by up to 0.08 eV/Å. Two elements that it doesn't take here converged in it to energies that seem too low by over 0.1 eV per atom, and a compound could do the same.", "caveats": ["In our tests this functional took one or more elements, which it isn't run on, to energies that seem too low by over 0.1 eV per atom. A compound could do the same."]}, "structure": {"cell": {"a": 5.816}, "sites": [["Ni", "8c", 0.25, 0.25, 0.25], ["Ti", "4a", 0, 0, 0], ["Ga", "4b", 0.5, 0.5, 0.5]], "relaxed_in": "OFR2", "starting_structure": "a measured one from the Crystallography Open Database", "before_relaxation": {"space_group": "Fm-3m", "cell": {"a": 5.88}, "sites": [["Ni", "8c", 0.25, 0.25, 0.25], ["Ti", "4a", 0, 0, 0], ["Ga", "4b", 0.5, 0.5, 0.5]]}}, "values": {"volume_Å3_per_atom": 12.3, "density_g_per_cm3": 7.93, "formation_energy_eV_per_atom": -0.553, "band_gap_eV": 0.0, "magnetic_order": "none"}, "measured": ["Measured at an unlisted temperature: a = 5.880 Å (Dopovidi Akademii Nauk Ukrains'koi RSR, page 1329, 1962; COD 1522461). The relaxed volume is 3.2% smaller."], "notes_on_the_results": {"notes": ["Relaxed Ni₂TiGa: space group Fm-3m, 4 atoms in the primitive cell, 12.30 Å³ per atom, 7.93 g/cm³", "Neighbours: Ni has 4 Ti at 2.52 Å, 4 Ga at 2.52 Å and 6 Ni at 2.91 Å. Ti has 8 Ni at 2.52 Å and 6 Ga at 2.91 Å. Ga has 8 Ni at 2.52 Å and 6 Ti at 2.91 Å.", "Formation energy: −0.553 eV per atom, from ferromagnetic fcc Ni (space group Fm-3m), hcp Ti (space group P6_3/mmc) and α-Ga (space group Cmce).", "Magnetism: no moments. No lower state came from starting with parallel or opposed spins.", "Band gap (OFR2): none, so it is a metal. The density of states at the Fermi level, averaged over about 0.1 eV, is 0.86 per eV per atom."]}, "run_times": {"this_calculation": ["VASP, OFR2 single point, 10 runs (light settings): from 53 s (4 atoms, 8×8×8 k-mesh) to 5.2 min (8 atoms, 256 k-points, spin-polarised) on 4 vCPUs, summing to 27 min.", "The learned potential PET-OMat, finite-difference Hessian to precondition DFT's relaxation, 2 runs (4 atoms): 7 s each on 4 vCPUs (Intel Xeon).", "VASP, OFR2 relaxation (4 atoms, 7×7×7 k-mesh, 2 steps): 1.8 min on 4 vCPUs (Intel Xeon).", "VASP, OFR2 relaxation (4 atoms, 13×13×13 k-mesh, 3 steps): 3.1 min on 16 vCPUs (AMD EPYC).", "VASP, OFR2 single point with band energies (4 atoms, 1,024 k-points, bands at 96 k-points): 2.2 min on 4 vCPUs (Intel Xeon).", "Together these used 2.9 vCPU-hours."]}}